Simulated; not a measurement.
{"formula": "Li4SnSb2", "space_group": "R-3m", "property": "Mössbauer parameters", "of": {"nucleus": "119Sn"}, "method": {"name": "r²SCAN", "program": "dft", "known_error": "In our tests its isomer shifts missed 27 measured ones by 0.12 mm/s on average, and its splittings were typically a quarter off, and too large for tin(II)."}, "notes": ["The parameters are for atoms at rest. Velocities are for the γ ray of 23.87 keV. The splitting has the sign of eQVzz, for the excited level's tabulated quadrupole moment Q of −132 mb (Stone, IAEA, INDC(NDS)-0833, 2021).", "The isomer shift is against CaSnO₃ or SnO₂, from the density at the nucleus by a straight line that is fitted to the measured shifts of 27 sites. How well it ranks similar crystals hasn't been tested.", "Spin–orbit coupling is left out, which can move the gradients at and beside Sn and Sb. In our tests it moved some heavy elements' by next to nothing, and Bi's in Bi₂Se₃ by over half.", "The remaining notes are on the crystal's structure and ground state.", "With spin–orbit coupling a gap in r²SCAN is usually too narrow, so it needn't be nearer the real one than the gap without."], "caution": "The crystal's structure or ground state is in some doubt; see the notes after the results.", "values": {"sites": {"Sn": {"isomer_shift_mm_per_s": 3.35, "quadrupole_splitting_mm_per_s": 0.04, "Vzz_1e21_V_per_m2": -0.47, "asymmetry": 0, "Vzz_axis": "along c (towards a neighbouring Li)"}}}, "structure": {"cell": {"a": 4.776, "c": 23.496}, "sites": [["Li", "6c", 0, 0, 0.1305], ["Li", "6c", 0, 0, 0.3867], ["Sn", "3a", 0, 0, 0], ["Sb", "6c", 0, 0, 0.2513]], "relaxed_in": "r²SCAN", "starting_structure": "a calculated one from the Alexandria database"}, "ground_state": {"method": "r²SCAN", "program": "dft", "energy_above_hull_meV_per_atom": 63, "magnetic_order": "none"}, "notes_on_the_results": {"notes": ["By Löwdin's projections, Sn's valence shell holds 1.86 s and 2.40 p electrons, of which the p orbital along the axis of Vzz holds 0.81 electrons, and the two across it 0.79 each on average. These counts move charge from anions to cations, so they compare only between sites with like neighbours, and to about 0.03 electron. In our tests an imbalance of under 0.2 electron followed the gradient poorly. In a few test crystals an s electron was worth about +3.6 mm/s of shift, and a p electron −0.4.", "The remaining notes are on the crystal's structure and ground state.", "Without spin–orbit coupling, a narrow gap in r²SCAN of a compound of Sb, Te, Hg or Tl can be too wide as well as too narrow."]}, "run_times": {"this_property": ["r²SCAN single point with electric field gradients (7 atoms, 256 k-points): 8 s on 4 vCPUs (Intel Xeon).", "r²SCAN single point (7 atoms, 256 k-points): 10 s on 4 vCPUs (Intel Xeon).", "Together these used 72 vCPU-seconds."]}}